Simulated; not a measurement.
{"formula": "SrY2Si2S8", "space_group": "Cc", "property": "Seebeck coefficient against doping and temperature", "of": {"carriers": "holes"}, "method": {"name": "Boltzmann equation at a constant relaxation time, on HSE06's bands with spin–orbit coupling, as our own script fitted them to its levels and r²SCAN's", "program": "The DFT code and BoltzTraP2 26.3.1", "known_error": "In our only tests with gaps over 1 eV in r²SCAN, on three oxides and TiCoSb, whose gaps reach 2.2 eV, it fell short of all 14 measured coefficients, typically by a third. Our checks add no k-points between the lines that a note describes, so a value can occasionally be off by several times what they show, above all where many bands cross near an edge, as in a supercell."}, "notes": ["Each mass is that of one parabolic band with as many holes and the same conductivity or Seebeck coefficient.", "The values without an axis are for grains of all orientations side by side. In so low a symmetry the axes are the conductivity's principal ones, which are found anew at each doping and temperature.", "While one sign of carrier conducts, the coefficient depends on how the relaxation time changes with energy, and not on its length. The second set of values has scattering in proportion to the density of states, which in doped crystals missed measurements by more, nearly always falling short, and sometimes had the wrong sign.", "Doping only moves the Fermi level in the static crystal's bands, which is crude at 10²¹ per cm³. Phonon drag and polarons are left out, and whether the crystal can be so doped or so heated isn't calculated.", "The remaining notes are on the crystal's structure and ground state.", "The gap in r²SCAN is typically 20 to 30% too narrow, by our tests."], "caution": "Some of these results are doubtful; see the notes after them.", "values": {"net_doping_per_cm3": [1e+18, 1e+19, 1e+20, 1e+21], "seebeck_coefficient_microvolt_per_K": {"300 K": [699, 501, 302, 101], "600 K": [748, 550, 351, 152], "900 K": [786, 587, 389, 193]}, "seebeck_coefficient_with_scattering_by_density_of_states_microvolt_per_K": {"300 K": [684, 485, 287, 89], "600 K": [748, 550, 351, 158], "900 K": [794, 596, 398, 206]}, "seebeck_coefficient_by_axis_microvolt_per_K": {"best conducting": {"300 K": [695, 496, 297, 95], "600 K": [737, 538, 340, 138], "900 K": [769, 570, 372, 174]}, "second": {"300 K": [704, 505, 307, 113], "600 K": [774, 575, 377, 185], "900 K": [820, 622, 424, 230]}, "third": {"300 K": [706, 507, 308, 104], "600 K": [747, 549, 350, 146], "900 K": [777, 579, 380, 179]}}, "conductivity_over_relaxation_time_1e18_per_ohm_m_s": {"300 K": [0.005, 0.05, 0.49, 3.9], "600 K": [0.0032, 0.032, 0.31, 2.7], "900 K": [0.0024, 0.024, 0.24, 2.1]}, "conductivity_over_relaxation_time_by_axis_1e18_per_ohm_m_s": {"best conducting": {"300 K": [0.0084, 0.084, 0.82, 6.4], "600 K": [0.0051, 0.051, 0.5, 4.1], "900 K": [0.0036, 0.036, 0.36, 3.1]}, "second": {"300 K": [0.0034, 0.034, 0.33, 2.7], "600 K": [0.0024, 0.024, 0.24, 2.2], "900 K": [0.0021, 0.021, 0.21, 2.0]}, "third": {"300 K": [0.0032, 0.032, 0.31, 2.6], "600 K": [0.0021, 0.021, 0.21, 1.7], "900 K": [0.0016, 0.015, 0.15, 1.3]}}, "fermi_level_below_the_valence_band_top_eV": {"300 K": [-0.16, -0.1, -0.04, 0.03], "600 K": [-0.37, -0.25, -0.13, 0.0], "900 K": [-0.59, -0.41, -0.23, -0.04]}, "conductivity_mass_in_electron_masses": {"300 K": [5.6, 5.6, 5.8, 7.2], "600 K": [8.8, 8.8, 9.0, 11], "900 K": [12, 12, 12, 13]}, "seebeck_mass_in_electron_masses": {"300 K": [4.9, 4.9, 4.8, 3.6], "600 K": [3.6, 3.6, 3.6, 3.1], "900 K": [3.2, 3.2, 3.2, 3.0]}, "highest_power_factor_over_relaxation_time_1e10_W_per_m_K2_s": {"300 K": 6.0, "600 K": 6.6, "900 K": 8.0}, "doping_at_that_power_factor_per_cm3": {"300 K": 4e+20, "600 K": 6e+20, "900 K": 1e+21}, "seebeck_coefficient_at_that_power_factor_microvolt_per_K": {"300 K": 192, "600 K": 195, "900 K": 193}, "gap_of_these_bands_eV": 3.82}, "structure": {"cell": {"a": 15.244, "b": 9.079, "c": 10.101, "beta": 120.72}, "sites": [["Sr", "4a", 0, 0.0708, 0], ["Y", "4a", 0.1712, 0.4282, 0.4868], ["Y", "4a", 0.3264, 0.0986, 0.9985], ["Si", "4a", 0.0877, 0.2689, 0.7254], ["Si", "4a", 0.2572, 0.2358, 0.2692], ["S", "4a", 0.0019, 0.2708, 0.4801], ["S", "4a", 0.0067, 0.4047, 0.7957], ["S", "4a", 0.1062, 0.0594, 0.8255], ["S", "4a", 0.1115, 0.3221, 0.1937], ["S", "4a", 0.2369, 0.3472, 0.7951], ["S", "4a", 0.2665, 0.0166, 0.2068], ["S", "4a", 0.3235, 0.3634, 0.1637], ["S", "4a", 0.3341, 0.2437, 0.5143]], "relaxed_in": "r²SCAN", "starting_structure": "a guess, made by putting other elements into another crystal's structure, and relaxing or resizing it with learned potentials"}, "ground_state": {"method": "r²SCAN", "program": "dft", "energy_above_hull_meV_per_atom": 0, "magnetic_order": "none"}, "notes_on_the_results": {"notes": ["The holes are so heavy that they may hop rather than move in bands, which the calculation assumes.", "The bands are r²SCAN's, corrected by a fit to HSE06's own levels at 34 k-points. Near the edges the fit misses a point that is left out of it by about 3 meV, on average.", "The bands have a gap of 3.82 eV, against a gap of 3.18 eV in r²SCAN with spin–orbit coupling.", "Within 0.3 eV of their top, the valence bands have maxima at the zone-boundary point k = (0.5, 0.5, 0) (one valley, in one spin–orbit branch), at Γ (one valley, in one spin–orbit branch, 0.01 eV lower), at the zone-boundary point k = (0, 0, 0.5) (one valley, 0.09 eV lower), at the zone-boundary point k = (0, 0, 0.5) (one valley, 0.19 eV lower) and further off at other points. Here k is in the reciprocal axes of the conventional cell. Valleys with a barrier of under 15 meV between them count as one. Where the coupling parts the spins, a valley that is named for a point may lie beside it. Where two bands cross, the interpolation can make the crossing look like a valley.", "The sums count the calculated bands' states within 1.2 eV of the band edges, with BoltzTraP2's limit on the Fermi function's argument (fd._FD_XMAX) set to 60. For the second set, our script finds the mean squared velocity at each energy in bins of 0.005 meV, on up to eight randomly shifted k-meshes.", "BoltzTraP2 interpolated the bands from 854 k-points that symmetry leaves distinct, and misses further points near the edges by about 1 meV. The crystal's lattice planes lie up to 8.7 Å apart, so each k-point near a band edge was put on a line of 16 across the zone, at right angles to those planes. As a check, the sums were repeated with lines of half as many, and with a Fourier series that is smoother from one line to the next, each time with other random shifts. That changes the given tables of Seebeck coefficients and conductivities by 2% or less, with a coefficient's size taken as at least 86 μV/K and at most 500.", "The highest power factor is sought among the dopings of 10¹⁷ to 10²¹ per cm³ that give the coefficient the carriers' own sign, and leave the Fermi level within 0.5 eV of the gap. At 900 K it is still rising at one of those limits."]}, "run_times": {"this_property": ["r²SCAN+SOC single point with band energies, 4 runs (26 atoms, 16 k-points): from 35 s (bands at 23 k-points) to 96 s (bands at 73 k-points) on 16 vCPUs, summing to 3.6 min.", "Gaussian-process model of a hybrid's correction to the bands, 3 runs: 1 to 2 s each on 4 vCPUs (AMD EPYC), summing to 5 s.", "HSE06+SOC single point with band energies, 4 runs (26 atoms, 9 k-points, light settings): from 2.2 min (bands at 6 k-points) to 3.1 min (bands at 9 k-points) on 32 vCPUs, summing to 10 min.", "r²SCAN+SOC single point with band energies, 11 runs (26 atoms, 16 k-points): from 2.2 min to 7.3 min (both of those: bands at 72 k-points) on 16 vCPUs (Intel Xeon), summing to 46 min.", "BoltzTraP2, band interpolation and Boltzmann transport, 3 runs (26 atoms, 50 bands): from 35 s (854 irreducible k-points) to 39 s (430 irreducible k-points) on 4 vCPUs (AMD EPYC), summing to 1.9 min.", "BoltzTraP2, band interpolation and search for valleys (26 atoms, 50 bands, 67 irreducible k-points): 3 s on 4 vCPUs (AMD EPYC).", "Together these used 19 vCPU-hours."]}}